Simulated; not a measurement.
{"formula": "Y2Si2O7", "space_group": "P2_1/m", "property": "surface energy and band edges", "of": {"face": "(1 0 3)", "termination": "SiO2, with Y2O3 at 0.21 Å beneath it as cut"}, "method": {"name": "r²SCAN on a slab, with HSE06 for the band edges that are marked so", "program": "dft", "known_error": "In our tests on ten faces, ionisation energies were on average 0.4 eV off in HSE06 and 0.8 in r²SCAN, and up to 1.1 and 1.7 too low (MgO), and seven faces' affinities 0.3 and 0.4 eV off on average, and up to 0.9 and 1.2; the surface energy is untested."}, "notes": ["The band edges are the crystal's own, and leave out the face's states in the gap.", "The cut breaks 10.5 Y–O (2.21 to 2.46 Å) and 2.6 Si–O (1.67 to 1.68 Å) bonds per nm², for the two new faces together.", "The slab is bare and stoichiometric. A learned potential (PET-OMat) chose its cut and starting positions, from which r²SCAN relaxed it, with its middle held. A reconstruction may have been missed.", "The remaining notes are on the crystal's structure and ground state.", "A real form can lie above another if it is made at high pressure or temperature. DFT can also misrank two forms, as r²SCAN puts rutile above anatase, and hcp Co above bcc.", "The gap in r²SCAN is typically 20 to 30% too narrow, by our tests."], "caution": "Some of these results are doubtful; see the notes after them.", "values": {"surface_energy_J_per_m2": 1.37, "ionisation_energy_eV": 6.69, "electron_affinity_eV": 0.69, "ionisation_energy_hse06_eV": 7.47, "electron_affinity_hse06_eV": 0.4, "gap_at_face_eV": 3.51, "filled_surface_states_above_valence_top_eV": 1.11, "empty_surface_states_below_conduction_bottom_eV": 1.38, "tensile_surface_stress_averaged_over_directions_N_per_m": 0.6, "outer_atoms_move_out_from_slab_middle_A": {"O": -0.11, "Si": -0.37}}, "structure": {"cell": {"a": 5.039, "b": 8.074, "c": 7.342, "beta": 108.82}, "sites": [["Y", "4f", 0.2296, 0.0079, 0.2521], ["Si", "2e", 0.1532, 0.25, 0.5732], ["Si", "2e", 0.7131, 0.25, 0.1326], ["O", "2e", 0.4279, 0.25, 0.1856], ["O", "2e", 0.9288, 0.25, 0.6872], ["O", "2e", 0.9897, 0.25, 0.3354], ["O", "4f", 0.2173, 0.5847, 0.9663], ["O", "4f", 0.3305, 0.0805, 0.5934]], "relaxed_in": "r²SCAN", "starting_structure": "a calculated one from the Materials Project", "slab": {"atoms": 198, "thickness_A": 16.7, "surface_cell": {"a": 8.07, "b": 18.81, "gamma": 90.0}}}, "ground_state": {"method": "r²SCAN", "program": "dft", "energy_above_hull_meV_per_atom": 6, "magnetic_order": "none"}, "notes_on_the_results": {"notes": ["The face's states suggest that broken Si–O bonds are left dangling, and a face that rebonds can have a far lower energy and other band edges.", "Another cut of this face gives 1.44 J/m².", "The remaining notes are on the crystal's structure and ground state.", "The crystal lies 6 meV per atom above another structure of this formula, a measured one (COD 2013549) in space group C2/m."]}, "run_times": {"this_property": ["The learned potential PET-OMat, first guess at the structure, which DFT may not use (22 atoms): 11 s on 4 vCPUs (AMD EPYC).", "The learned potential PET-OMat, screening and relaxations of candidate slabs, 4 runs: from 8 s (at most 128 atoms) to 10 min (at most 128 atoms, 14 faces) on 16 vCPUs, summing to 17 min.", "r²SCAN relaxation in a fixed cell, 8 runs (cell with vacuum): from 24 s (44 atoms, 8 k-points, 6 steps) to 1.8 min (198 atoms, 2 k-points, 7 steps) on 16 vCPUs (AMD EPYC), summing to 6.7 min.", "r²SCAN single point, 11 runs (cell with vacuum): from 10 s (44 atoms, 6 k-points) to 1.7 min (198 atoms, 6 k-points) on 16 vCPUs (AMD EPYC), summing to 7.1 min.", "r²SCAN single point, 4 runs: from 13 s (22 atoms, 40 k-points) to 24 s (44 atoms, 6 k-points, cell with vacuum) on 4 vCPUs (AMD EPYC), summing to 66 s.", "r²SCAN single point with band energies, 4 runs (cell with vacuum): from 36 s (66 atoms, 12 k-points, bands at 22 k-points) to 3.6 min (198 atoms, 6 k-points, bands at 10 k-points) on 16 vCPUs (AMD EPYC), summing to 8.0 min.", "r²SCAN single point with band energies, 2 runs (22 atoms, bands at 1 k-point): 8 s (36 k-points) and 12 s (24 k-points) on 4 vCPUs (AMD EPYC).", "HSE06 single point with band energies (22 atoms, 24 k-points, bands at 1 k-point): 21 s on 16 vCPUs (AMD EPYC).", "HSE06 single point, 2 runs (44 atoms, 6 k-points, cell with vacuum): 3.8 to 10 min each on 16 vCPUs (AMD EPYC).", "HSE06 single point, 2 runs (132 atoms, 2 k-points, cell with vacuum): 32 to 36 min each on 32 vCPUs (Intel Xeon).", "Together these used 51 vCPU-hours.", "These runs were for 4 cuts of its faces together."]}}